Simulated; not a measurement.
{"formula": "C9H18ClNO2", "space_group": "P2_1", "property": "orbital make-up of the electronic states", "method": {"name": "r²SCAN+rVV10, with Löwdin's projections of the states", "program": "our DFT code", "known_error": "In our tests on 61 crystals, our DFT code and VASP agreed within 0.05 eV on a centre and 1 point on a share nine times in ten, but another choice of orbitals often changes a share by 10 to 60% of itself, and typically moves a centre by 0.1 eV, or by 0.3 for an early metal's d and 0.7 for a metal's p."}, "notes": ["Our DFT code projects the states on free atoms' orbitals, made orthogonal by Löwdin's method, and our own script averages over energy, so counts and shares are approximate.", "A shell's centre is the mean energy of the middle 80% of its filled states, over all its element's atoms, and its marks are the means around their 10% and 90% points. Its count includes its share of the bonds, so a formally empty shell has one too.", "Energies are from the valence-band top, and states are counted down to −12 eV. A shell may have gaps between its marks, so its centre is a mean and needn't be a level. Weight in a distant band can pull a mark far out, and the centre too.", "The shares of the highest filled and the lowest empty state are means over any states that are degenerate with them. Those within 0.3 eV can differ, since a flatter band nearby can outweigh that state.", "The rest of the states lies in shells that aren't named, such as most elements' outer s, or in no orbital, as between the atoms.", "The remaining notes are on the crystal's structure and ground state.", "In a crystal of molecules, the gap in r²SCAN+rVV10 was typically 35 to 45% narrower than by G₀W₀ in our tests."], "caution": "Some of these results are doubtful; see the notes after them.", "structure": {"cell": {"a": 5.361, "b": 8.876, "c": 11.067, "beta": 102.89}, "sites": [["C", "2a", 0.036, 0, 0.0618], ["C", "2a", 0.0438, 0.9453, 0.9324], ["C", "2a", 0.1103, 0.0725, 0.8527], ["C", "2a", 0.1228, 0.0292, 0.7165], ["C", "2a", 0.1263, 0.8611, 0.6987], ["C", "2a", 0.3561, 0.1153, 0.6912], ["C", "2a", 0.3682, 0.1491, 0.905], ["C", "2a", 0.3774, 0.6446, 0.7006], ["C", "2a", 0.4219, 0.2331, 0.7936], ["H", "2a", 0.0265, 0.4119, 0.8829], ["H", "2a", 0.0383, 0.659, 0.1556], ["H", "2a", 0.0517, 0.5686, 0.3465], ["H", "2a", 0.0937, 0.5958, 0.9421], ["H", "2a", 0.1401, 0.3955, 0.1135], ["H", "2a", 0.1405, 0.254, 0.5551], ["H", "2a", 0.1865, 0.8552, 0.9392], ["H", "2a", 0.2241, 0.0369, 0.1126], ["H", "2a", 0.2598, 0.1013, 0.498], ["H", "2a", 0.2887, 0.3276, 0.77], ["H", "2a", 0.296, 0.5803, 0.7664], ["H", "2a", 0.2696, 0.6192, 0.6071], ["H", "2a", 0.3633, 0.2228, 0.9835], ["H", "2a", 0.4536, 0.2485, 0.5536], ["H", "2a", 0.3846, 0.777, 0.1952], ["H", "2a", 0.4207, 0.1208, 0.2902], ["H", "2a", 0.5155, 0.0377, 0.6947], ["H", "2a", 0.5149, 0.063, 0.9368], ["O", "2a", 0.0665, 0.2858, 0.3309], ["O", "2a", 0.362, 0.8033, 0.7246], ["N", "2a", 0.299, 0.1841, 0.5657], ["Cl", "2a", 0.195, 0.8761, 0.4148]], "relaxed_in": "r²SCAN+rVV10", "starting_structure": "a measured one from the Crystallography Open Database"}, "values": {"filled_shells": {"C 2p": {"electrons_per_atom": 2.9, "centre_eV": -4.14, "lower_mark_eV": -8.3, "upper_mark_eV": -1.7}, "H 1s": {"electrons_per_atom": 0.7, "centre_eV": -4.83, "lower_mark_eV": -10.1, "upper_mark_eV": -1.7}, "O 2p": {"electrons_per_atom": 4.5, "centre_eV": -3.25, "lower_mark_eV": -7.4, "upper_mark_eV": -0.3}, "N 2p": {"electrons_per_atom": 4.0, "centre_eV": -6.94, "lower_mark_eV": -9.0, "upper_mark_eV": -3.3}, "Cl 3p": {"electrons_per_atom": 5.7, "centre_eV": -0.26, "lower_mark_eV": -0.8, "upper_mark_eV": 0.0}}, "shares_within_0.3_eV_of_the_valence_band_top_percent": {"Cl 3p": 70, "O 2p": 20, "C 2p": 5, "N 2p": 2, "H 1s": 1, "the rest": 1}, "shares_within_0.3_eV_of_the_conduction_band_bottom_percent": {"C 2p": 54, "O 2p": 31, "H 1s": 6, "the rest": 9}, "shares_of_the_highest_filled_state_percent": {"Cl 3p": 71, "O 2p": 21, "C 2p": 6, "H 1s": 1, "N 2p": 1, "the rest": 1}, "shares_of_the_lowest_empty_state_percent": {"C 2p": 52, "O 2p": 28, "H 1s": 9, "the rest": 11}}, "ground_state": {"method": "r²SCAN+rVV10", "program": "our DFT code", "energy_above_hull_meV_per_atom": 107, "magnetic_order": "none"}, "notes_on_the_results": {"notes": ["What a shell has below the lowest energy that is counted, as in the 2s bands of N, O and F, is left out, so its count can be short. That limit may run through a band here, so the marks and centres of H 1s may depend on it.", "The remaining notes are on the crystal's structure and ground state.", "Its volume ends 5% smaller than in the measured structure from which it began. The calculation leaves out thermal and zero-point expansion."]}, "run_times": {"this_property": ["Our DFT code, r²SCAN+rVV10 single point with density of states (62 atoms, 45 k-points, 462-point k-mesh for the density of states): 2.7 min on 16 vCPUs (AMD EPYC)."]}}